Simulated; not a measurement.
{"formula": "CsTlPb2Br6", "space_group": "R3", "property": "refractive index and optical absorption", "method": {"name": "r²SCAN with spin–orbit coupling, by independent particles, with the shift that would give HSE06's gap without the coupling, and without excitons, local fields or phonons", "program": "dft", "known_error": "In our tests it missed 15 measured gaps of compounds of Tl, Pb or Bi by 0.4 eV on average, mostly too low, and eight refractive indices were 4% too high."}, "notes": ["Each transition is smeared by 0.1 eV, which limits how well an onset is placed.", "If this is a halide perovskite, its gap with the coupling is far too narrow: in our tests by 0.5 eV with germanium, and in static cubic cells by 1.1 to 2.1 with tin and 1.5 with lead.", "The remaining notes are on the crystal's structure and ground state.", "Without spin–orbit coupling, the gap in r²SCAN+rVV10 of a halide of Tl or Pb is typically about 10% too narrow.", "With spin–orbit coupling a gap in r²SCAN+rVV10 is usually too narrow, so it needn't be nearer the real one than the gap without."], "caution": "Some of these results are doubtful; see the notes after them.", "structure": {"cell": {"a": 8.263, "c": 19.63}, "sites": [["Cs", "3a", 0, 0, 0], ["Tl", "3a", 0, 0, 0.473], ["Pb", "3a", 0, 0, 0.2529], ["Pb", "3a", 0, 0, 0.7581], ["Br", "9b", 0.0112, 0.4043, 0.5113], ["Br", "9b", 0.0186, 0.5805, 0.0143]], "relaxed_in": "r²SCAN+rVV10", "starting_structure": "a calculated one from the Alexandria database"}, "values": {"refractive_index_at_long_wavelengths": 2.17, "electronic_permittivity": 4.71, "refractive_index_at_589_nm": 2.41, "refractive_index_at_589_nm_by_polarisation": {"across c": 2.43, "along c": 2.38}, "birefringence_at_long_wavelengths": 0.049, "birefringence_at_589_nm": 0.046, "abbe_number": null, "onset_of_direct_absorption_at_1_per_μm_eV": 1.84, "onset_above_band_gap_eV": 0.06, "onset_of_direct_absorption_at_10_per_μm_eV": 2.88, "direct_absorption_at_589_nm_per_μm": 1.9, "efficiency_of_an_ideal_solar_cell_0.5_μm_thick_by_direct_absorption_percent": 23.9}, "ground_state": {"method": "r²SCAN+rVV10", "program": "dft", "energy_above_hull_meV_per_atom": 51, "magnetic_order": "none"}, "notes_on_the_results": {"notes": ["Every transition is moved up by 0.28 eV, which without the coupling would make the least direct gap 2.96 eV, as in HSE06. The coupling narrows r²SCAN's least direct gap by 1.17 eV, to 1.51 eV, which the shift makes 1.79 eV. It narrows r²SCAN's band gap by 1.14 eV, and the same change turns the 2.93 eV in HSE06 into 1.78 eV.", "The polarisations' onsets lie close together: their spread, from where one reaches 1 per μm to where all do, is 0.01 eV.", "Up to 9 eV, the mean ε₂, smoothed by 0.1 eV, has peaks of 5.1 at 4.4 eV and 3.1 at 8.5 eV.", "Light of 589 nm lies above the direct gap, so the index there is the real part of a complex one, which we haven't tested and which can change fast with the wavelength. The mean index rises by 0.1426 from 656 to 486 nm, for an Abbe number of 9.9, which doesn't count, since the crystal absorbs at or near those wavelengths.", "Sunlight (AM1.5G) offers 20.1 mA/cm² above the band gap of 1.78 eV, of which a film 500 nm thick on a mirror, with no reflection at its front, absorbs 17.5. With only the radiative loss of a perfect absorber with that gap, a film's efficiency would be 23.9%.", "Without the coupling, by the same functional and shift, absorption would reach 1 per μm at 2.96 eV, which is 0.03 eV above its band gap of 2.93 eV; the index at 589 nm would be 2.22; the Abbe number would be 9.8; a film's efficiency would be 4.8%."]}, "run_times": {"this_property": ["r²SCAN single point, 2 runs (10 atoms): 9 s (3×3×3 k-mesh) and 19 s (5×5×5 k-mesh) on 4 vCPUs (Intel Xeon).", "r²SCAN single point with band energies, 4 runs (10 atoms, 3×3×3 k-mesh): from 9 s (bands at 3 k-points) to 25 s (bands at 43 k-points) on 4 vCPUs (Intel Xeon), summing to 65 s.", "HSE06 single point with band energies (10 atoms, 3×3×3 k-mesh, bands at 3 k-points): 32 s on 16 vCPUs (Intel Xeon).", "r²SCAN+SOC single point with band energies (10 atoms, 3×3×3 k-mesh, with a search for the band edges over many further k-points): 13 s on 16 vCPUs (Intel Xeon).", "r²SCAN+SOC single point with independent-particle optics (10 atoms, 50 k-points, 1,350-point k-mesh for the optics, 224 bands): 9.9 min on 16 vCPUs (Intel Xeon).", "r²SCAN single point with independent-particle optics (10 atoms, 50 k-points, 1,350-point k-mesh for the optics, 112 bands): 1.8 min on 16 vCPUs (Intel Xeon).", "r²SCAN single point with independent-particle optics (10 atoms, 50 k-points, 112 bands, k·p interpolation between the k-points): 61 s on 4 vCPUs (Intel Xeon).", "Together these used 3.5 vCPU-hours."]}}